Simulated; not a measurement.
{"formula": "Ti2Co2Ni", "space_group": "Cmcm", "property": "magnetocrystalline anisotropy and orbital moments", "method": {"name": "r²SCAN with spin–orbit coupling, in the projected form, by second variation, summed by tetrahedra", "program": "dft", "known_error": "On 20 ferromagnetic metals in our tests, given their measured structures and orders, it had the measured easy direction for 16 and the anisotropy constant within a factor of two for 10, but another order can reverse its sign. r²SCAN has no unique form for spins that can tilt. On 60 random magnets with small cells, in the DFT code but with smearing, older PAW data and coarser k-meshes, the spin–orbit part in its multicollinear form, which we trust less, differed from the projected form's by a median of 21%, and had the other sign for 6. In the projected form, second variation came within 10% of self-consistent runs for 56 of the 58 of those that had both."}, "notes": ["These values belong to the calculated collinear order, which may well not be the real one, and another order would have others.", "The anisotropy is for 0 K, and includes the dipolar energy. We haven't tested the orbital moments against measurements.", "The remaining notes are on the crystal's structure and ground state.", "r²SCAN puts the magnetic metals Cr, Fe and Co too low in energy beside many of their compounds, so one that has been made can seem unstable, most of all where that element is among its competing phases.", "r²SCAN can give a metal moments that are too large, or that the real one lacks, and can choose the wrong order."], "structure": {"cell": {"a": 3.011, "b": 20.699, "c": 4.099}, "sites": [["Ti", "4c", 0, 0.0509, 0.25], ["Ti", "4c", 0, 0.8427, 0.25], ["Co", "4c", 0, 0.2502, 0.25], ["Co", "4c", 0, 0.4464, 0.25], ["Ni", "4c", 0, 0.6477, 0.25]], "relaxed_in": "r²SCAN", "starting_structure": "a calculated one from the Alexandria database"}, "values": {"anisotropy_constant_MJ_per_m3": 0.15, "anisotropy_energy_meV_per_magnetic_atom": 0.029, "easy_axis": "a", "hard_axis": "b", "direction_is_clear_of_the_k_point_error": true, "spin_magnetisation_T": 0.06, "orbital_moments_μB": {"spins along a": {"Ti1": -0.007, "Ti2": -0.007, "Co1": 0.067, "Co2": 0.043, "Ni": -0.003}, "spins along c": {"Ti1": -0.005, "Ti2": -0.007, "Co1": 0.063, "Co2": 0.042, "Ni": 0.001}}}, "ground_state": {"method": "r²SCAN", "program": "dft", "energy_above_hull_meV_per_atom": 94, "magnetic_order": "ferrimagnetic"}, "notes_on_the_results": {"notes": ["In the calculated order, spins are parallel out to 3.02 Å, and opposed in all of the Co1–Co2 pairs at 4.06 Å and in none of the Co1–Co1 pairs at 4.10 Å. An element's sites are numbered as they come in the structure. The real crystal's pattern can be another.", "Spin–orbit coupling is added to the collinear state by second variation. In r²SCAN the spin moments within atomic spheres are Ti1 0.19, Ti2 −0.19, Co1 1.68, Co2 −1.42, Ni −0.04 μB.", "The easiest direction is a. Spins along c cost 0.0292 meV per magnetic atom more, and along b, the hardest, 0.0350. The barrier between the first two is K = 0.147 MJ/m³, to within about 0.009 from the k-points and how they are summed.", "In meV per magnetic atom, the energy along c less that along a is made of +0.0281 from spin–orbit coupling in second variation with smearing, +0.0009 from removing the smearing and +0.0002 from the dipolar fields between the atoms (without a sample's shape). Half the change in each element's spin–orbit energy is Ti −0.0046, Co +0.0294, Ni +0.0036. That splits what two elements cause together equally between them, and would add up to the first part if second order were exact.", "Orbital moments are means over a site's atoms, projected on orthogonalised (Löwdin) atomic orbitals, in second variation, and positive where parallel to the atom's spin.", "The anisotropy field 2|K|/M would be 6.5 T and the hardness 7.54, but no field, magnetic hardness or energy product is given as a value where μ₀M is under 0.2 T.", "The dipolar part is summed over the spin density of the run without spin–orbit coupling. It leaves out each atom's field on itself, taking an atom to be all the points that lie nearest to it. With touching spheres as the atoms, it would be +0.0000 meV per magnetic atom, in place of +0.0002.", "In its projected form, r²SCAN sees the spin density only along the direction that is being tested, so a tilt of the spins away from that direction has no exchange field.", "The finest k-mesh has 3,240 points. The directions' energies are summed on it by tetrahedra, which have no smearing but converge more slowly with the k-mesh. The density, the spin and orbital moments and the elements' shares have a Gaussian smearing of 0.1 eV. The PAW data and the cutoff, of 561 eV, are the defaults of the DFT code."]}, "run_times": {"this_property": ["r²SCAN single point (10 atoms, 405 k-points, spin-polarised): 45 s on 4 vCPUs (Intel Xeon).", "NumPy and SciPy, dipolar sum over the spin density: 6 s on 4 vCPUs (Intel Xeon).", "r²SCAN single point with force-theorem magnetic anisotropy, continued from the converged state (10 atoms, 405 k-points, 3,240-point k-mesh for the non-self-consistent bands, spin-polarised): 6.8 min on 4 vCPUs (Intel Xeon).", "Together these used 31 vCPU-minutes."]}}